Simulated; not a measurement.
{"formula": "ZrTeS", "space_group": "P3m1", "property": "electric field gradients and quadrupole couplings", "method": {"name": "r²SCAN+rVV10", "program": "dft", "known_error": "In our tests on 74 crystals, 83 quadrupole couplings of various elements lay typically 10% from the measured ones, and within 25% four times in five, though small ones can be far off."}, "notes": ["The gradients are for atoms at rest. Vzz is the tensor's principal value of largest size. A coupling is the size of eQVzz/h, for the isotope's tabulated quadrupole moment Q (Stone, IAEA, INDC(NDS)-0833, 2021).", "Spin–orbit coupling is left out, which can move the gradients at and beside Te. In our tests it moved some heavy elements' by next to nothing, and Bi's in Bi₂Se₃ by over half."], "caution": "Some of these results are doubtful; see the notes after them.", "structure": {"cell": {"a": 3.832, "c": 6.36}, "sites": [["Zr", "1a", 0, 0, 0], ["Te", "1b", "1/3", "2/3", 0.2981], ["S", "1c", "2/3", "1/3", 0.7974]], "relaxed_in": "r²SCAN+rVV10", "starting_structure": "a calculated one, made by putting other elements into a structure from the Materials Project or the Crystallography Open Database and relaxing it with the learned potential PET-OMat"}, "values": {"sites": {"Zr": {"Vzz_1e21_V_per_m2": -0.6, "asymmetry": 0.0, "isotope": "91Zr", "quadrupole_coupling_size_MHz": 2.56, "highest_NQR_line_MHz": 0.768}, "Te": {"Vzz_1e21_V_per_m2": -9.53, "asymmetry": 0.0}, "S": {"Vzz_1e21_V_per_m2": 0.76, "asymmetry": 0.0, "Vzz_axis": "along c", "isotope": "33S", "quadrupole_coupling_size_MHz": 1.28, "highest_NQR_line_MHz": 0.641}}}, "ground_state": {"method": "r²SCAN+rVV10", "program": "dft", "energy_above_hull_meV_per_atom": 7, "magnetic_order": "none"}, "notes_on_the_results": {"notes": ["By Löwdin's projections, S's p orbital along the axis of Vzz holds 1.55 electrons, and the two across it 1.56 each on average. These counts move charge from anions to cations, so they compare only between sites with like neighbours, and to about 0.03 electron. In our tests an imbalance of under 0.2 electron followed the gradient poorly.", "At Zr and Te, a coarser mesh of k-points may change the gradient by up to a quarter, or by 0.04 × 10²¹ V/m² where it is small.", "The remaining notes are on the crystal's structure and ground state.", "The ground state's bands, in r²SCAN+rVV10, touch or overlap only slightly, and that functional can close a real gap.", "Spin–orbit coupling takes the ground state's density of states at the Fermi level from 0.04 to 0.12 per eV per atom."]}, "run_times": {"this_property": ["r²SCAN+rVV10 single point with electric field gradients, 2 runs (3 atoms): 15 s (5,733 k-points) and 19 s (15,138 k-points) on 16 vCPUs (AMD EPYC).", "r²SCAN+rVV10 single point (3 atoms, 3,179 k-points): 29 s on 4 vCPUs (AMD EPYC).", "Together these used 11 vCPU-minutes."]}}